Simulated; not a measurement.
{"molecule": "ZnCl(NH2)", "what": "The cross section and rate for the ionisation of amidochlorozinc by electrons, with its polarisability, in the gas", "formula": "H2ClNZn", "ligands": {"NH2": "amido"}, "about": "Each species is calculated as one molecule in vacuum, in its lowest form found. Molecules are chosen to fill series, and some have never been made.", "series": ["The ions of MCl(NH2), in the gas", "The ions of Zn(NH2)X, in the gas", "The ions of ZnClX, in the gas", "The ions of ZnCl₂₋ₙ(NH2)ₙ, in the gas"], "method": {"structure": "The lowest form found of the neutral, a singlet, from starts that the learned potential OrbMol-v2 proposed. It was relaxed in ωB97X-D3(BJ), in PySCF.", "cross_section": "The binary-encounter-Bethe (BEB) model of Kim and Rudd (Phys. Rev. A 50, 3954), a formula with no fitted constant, on the binding and kinetic energies of Hartree–Fock orbitals from PySCF 2.15.1. Those are in def2-TZVP. The level with the largest share (99%) of the orbital that ωB97X-D3(BJ)'s ion lacks is moved to ωB97M-V's vertical ionisation energy, as is any that lies above that, and the others keep Hartree–Fock's energies, which are often too deep. The rates depend strongly on those levels, so they're rougher than the peak. It's the total over all the ions that a collision gives, but leaves out excitation followed by autoionisation. Orbitals of like energies are listed together. Atoms beyond Ne have that basis uncontracted, and SBKJC core potentials, after Huo and Kim (Chem. Phys. Lett. 319, 576). Ionisation from those cores is left out.", "on_G₀W₀'s_levels": "The same sum, on ωB97X-D3(BJ)'s orbitals in that basis, with their binding energies from PySCF's G₀W₀ (density-fitted, by analytic continuation), and with no level moved. Each estimates a band of the photoelectron spectrum, without spin–orbit coupling, though beyond about 20 eV a real band often breaks up into satellites. Levels that DFT puts deeper than 40 eV only keep DFT's energies, and are marked so. A level's make-up is Löwdin's, in the free atoms' orbitals.", "dipole_and_polarisability": "ωB97M-V without its VV10 term, in PySCF, with all electrons in x2c-TZVPPall and diffuse functions. The polarisability is the electronic part alone, from the dipole in small static fields."}, "checks_against_measurements": ["On 13 measured peak cross sections of main-group molecules (etchants, CO2 and halides of Si, Ga, Ge and Sn), BEB on Hartree–Fock's levels is off by a mean of 1.54 Å² (20.6%), and it misses the limits that were set beforehand (20% in values, 50% in their differences, and 85% of those with the right sign). Its mean signed error is -9.8%, and its largest is 3.71 Å². Its differences between related molecules are 38% off, and 10 of the 11 that are clearly not zero have the right sign. On those 13, BEB on G₀W₀'s levels is off by 22.7%, and misses the limits too. On 7 more (alcohols, oxides of nitrogen and C2H2), which are too few to judge, the two are off by 12.5% and 20.6%, or 16.1% and 19.5% with a rough value for SiMe4.", "The rates, and the cross sections away from the peak, aren't checked.", "On 240 measured photoelectron bands up to 20 eV, of 50 small closed-shell molecules with no metal (matched in order), G₀W₀ is off by a mean of 0.24 eV (1.6%) and at most 1.0 eV, which passes the limit of 3% that was set beforehand. On 58 measured first bands of closed shells, many with heavy atoms, G₀W₀ is off by a mean of 0.15 eV (1.3%) and at most 0.5 eV, which passes the limit of 3% that was set beforehand. Radicals' aren't checked.", "On 16 measured polarisabilities (of hydrides, halides, three metallocenes and OsO4), ωB97M-V is off by a mean of 0.31 Å³ (3.6%), which passes the limit of 6% that was set beforehand, as do its trends. It had no case like this one, so this counts as unchecked."], "vertical_ionisation_energy_eV": {"ωB97M-V": 9.81, "PBE0-D3(BJ)": 9.64, "r²SCAN-D4": 9.5, "B2GP-PLYP-D3(BJ)": 9.78, "CCSD(T)": 9.83}, "Hartree–Fock_orbitals_[binding_eV,kinetic_eV,electrons]": [[10.6, 43.9, 2, "moved to the ionisation energy"], [12.1, 25.6, 4], [13.3, 29.4, 2], [14.3, 51.1, 2], [17.0, 41.5, 2], [22.2, 268.1, 2], [22.6, 298.9, 8], [28.7, 19.9, 2], [30.0, 53.3, 2], [107.1, 151.1, 6], [159.3, 79.2, 2], [422.6, 601.9, 2]], "BEB_cross_section_Å²": {"10 eV": 0.0202, "12 eV": 0.253, "15 eV": 1.27, "20 eV": 3.12, "30 eV": 5.62, "50 eV": 7.84, "70 eV": 8.39, "100 eV": 8.28, "200 eV": 6.86, "500 eV": 4.3, "1000 eV": 2.72}, "its_peak": {"eV": 78, "Å²": 8.42}, "BEB_rate_coefficient_for_Maxwellian_electrons_m³_per_s": {"kT = 2 eV": {"value": 1.9e-16, "with_the_methods'_highest_and_lowest_ionisation_energies": [1.9e-16, 2.2e-16]}, "kT = 3 eV": {"value": 1.7e-15, "with_the_methods'_highest_and_lowest_ionisation_energies": [1.6e-15, 1.8e-15]}, "kT = 5 eV": {"value": 1.1e-14, "with_the_methods'_highest_and_lowest_ionisation_energies": [1.1e-14, 1.1e-14]}, "kT = 10 eV": {"value": 5.7e-14, "with_the_methods'_highest_and_lowest_ionisation_energies": [5.7e-14, 5.9e-14]}}, "on_G₀W₀'s_levels": {"G₀W₀_levels_[binding_eV,kinetic_eV,electrons,make-up]": [[9.9, 48.8, 2, "89% N 2p"], [11.6, 29.1, 4, "96% Cl 3p"], [12.8, 32.4, 2, "64% Cl 3p, 28% N 2p"], [13.5, 72.1, 2, "39% N 2p, 25% Zn 4s"], [16.1, 68.2, 2, "57% N 2p, 30% H 1s"], [18.1, 248.2, 2, "82% Zn 3d"], [18.1, 291.8, 8, "96% Zn 3d"], [24.5, 18.7, 2, "89% Cl 3s"], [26.3, 51.9, 2, "60% N 2s, 28% H 1s"], [91.4, 150.5, 6, "100% Zn 3p", "DFT's"], [138.6, 78.8, 2, "99% Zn 3s", "DFT's"], [391.6, 601.5, 2, "100% N 1s", "DFT's"]], "BEB_cross_section_Å²": {"10 eV": 0.0112, "12 eV": 0.292, "15 eV": 1.4, "20 eV": 3.29, "30 eV": 5.98, "50 eV": 8.33, "70 eV": 8.94, "100 eV": 8.88, "200 eV": 7.48, "500 eV": 4.77, "1000 eV": 3.03}, "its_peak": {"eV": 80, "Å²": 8.99}, "BEB_rate_coefficient_for_Maxwellian_electrons_m³_per_s": {"kT = 2 eV": 2.1e-16, "kT = 3 eV": 1.8e-15, "kT = 5 eV": 1.2e-14, "kT = 10 eV": 6.1e-14}, "agreement": "Its first level, at 9.89 eV, is 1% above ωB97M-V's vertical ionisation energy. Its peak is 7% above that on Hartree–Fock's levels, and its rate at kT = 3 eV is 7% above theirs."}, "in_ωB97M-V": {"dipole_moment_D": 2.26, "mean_polarisability_Å³": 7.08}, "atoms_in_ωB97X-D3(BJ)_Å": "Zn 0.000 0.000 0.000; Cl -1.643 1.281 -0.202; N 1.465 -1.063 0.078; H 1.336 -2.051 -0.085; H 2.089 -0.945 0.863", "run_times": ["ωB97X-D3(BJ) relaxations of a neutral species, with its vibrations, and its single points in four functionals and with spin–orbit coupling, and its ions at that structure, its Hartree–Fock orbitals and its dipole in small fields, in PySCF (5 atoms): 146 s on 4 vCPUs (AMD EPYC).", "ωB97X-D3(BJ) single points of a neutral and its cation, with the neutral's Hartree–Fock orbitals and G0W0 levels, in PySCF (5 atoms): 22 s on 4 vCPUs (AMD EPYC)."]}